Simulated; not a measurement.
{"formula": "BaTiO3", "space_group": "R3m", "property": "a dopant's or impurity's charge states, levels and formation energy", "of": {"defect": "B on Ba's site"}, "series": ["Guests on Ba's site in BaTiO3 (R3m)", "B on Ba's site in different crystals"], "results": {"r²SCAN": {"method": {"name": "r²SCAN supercell at one k-point, searched from several starting structures in PBEsol, corrected for its size, and set against HSE06's band edges, with the energies of the states that are stable or nearly so from a larger supercell of 130 atoms", "program": "VASP 6.6.1 for the supercells and the alignment of the band edges, and our DFT code for the host's permittivities, gap in HSE06 and competing phases, with our own scripts for the search, the relaxations and the size correction", "known_error": "As it's run here, 16 levels of single donors were 0.12 eV from measured ones on average, or 39% of their mean depth. It gave no value for 4 more, which may be the harder ones. The tests of the method as it's run here weren't blind: the calculation, and our rules for which values count, were refined after results on those cases had been seen, though nothing was fitted to them. With earlier builds and no larger supercell, a blind test missed our pass mark on 20 donors, whose depths were 0.15 eV from measured ones on average (75% of the mean depth). Formation energies were checked only for 8 interstitial 3d metals in Si, and were 0.43 eV (16%) from measured ones on average, and mostly too low.", "formation_energies": "They are VASP's, all lowered by 0.04 eV, which is our DFT code's difference from it on single points at a charge of +1, each with its own elements. That is because VASP's PAW files here are lighter."}, "values": {"host_band_gap_in_HSE06_eV": 3.96, "stable_charges": [1, 0], "further_charges_may_be_stable": true, "transition_levels": [{"charges": "+1/0", "above_valence_band_eV": null, "below_conduction_band_eV": null}], "formation_energy_with_fermi_level_at_valence_band_top_eV": {"+1": -0.85, "0": null}, "formation_energy_with_fermi_level_in_mid_gap_eV": 1.13, "growth_for_these_energies": {"favours_the_defect": "most", "chemical_potentials_from_elements_at_0_K_eV": {"B": -0.65, "Ba": -2.82}, "in_equilibrium_with": ["solid TiB₂ from the Materials Project", "solid BaTi(BO₃)₂ from the Materials Project", "solid Ba₄Ti₁₂O₂₇ from the Materials Project"]}, "unpaired_electrons": {"+1": 0, "0": 1}}, "bader_charges": {"method": "Bader's partition of r²SCAN's density in our DFT code, on VASP's structures and spins, in units of e. They are usually much smaller than formal charges.", "by_the_cell's_charge": {"+1": {"guest": 2.39, "atom_that_it_replaces": 1.58, "nearest_neighbours": [{"element": "O", "count": 3, "mean_charge": -1.52, "in_the_perfect_crystal": -1.29}]}}}, "second_code": {"method": "Our DFT code repeated the stable states in r²SCAN as single points on VASP's structures and spins, with its own PAW files and its own energies of the elements. It then searched each for a lower electronic state, with the spin free and the atoms held. The structures, the band edges, any change in a larger supercell and any hydrogen-like estimate are taken from the first calculation, so those aren't checked. For a localised carrier only the closed shell at its structure was repeated, since its energy is taken from that.", "formation_energy_from_the_elements_in_mid_gap": {"VASP_eV": 3.35, "dft_eV": 3.31, "difference_as_percent": -1.1}, "search_by_charge": {"+1": "It found no state more than 0.05 eV lower."}}}, "HSE06": {"method": {"name": "HSE06 supercell at one k-point, with the atoms relaxed from where r²SCAN left them after a search in PBEsol, and corrected for its size, with r²SCAN's changes of energy in a larger supercell of 130 atoms", "program": "Our DFT code, after the semilocal runs in VASP 6.6.1, with our own scripts for the search, the relaxations and the size correction", "known_error": "As it's run here, 19 levels of single donors were 0.10 eV from measured ones on average, or 32% of their mean depth. It gave no value for 1 more, which may be the harder ones. The tests of the method as it's run here weren't blind: the calculation, and our rules for which values count, were refined after results on those cases had been seen, though nothing was fitted to them. With an earlier build of VASP, no larger supercell and the atoms held, a blind test missed our pass mark on 20 donors, whose depths were 0.13 eV from measured ones on average (59% of the mean depth)."}, "values": {"host_band_gap_eV": 4.16, "stable_charges": [1, 0], "further_charges_may_be_stable": true, "transition_levels": [{"charges": "+1/0", "above_valence_band_eV": 3.43, "below_conduction_band_eV": 0.73}], "capture_of_a_carrier": {"charge_before": 0, "captures": "hole", "zero_phonon_line_eV": 3.43, "relaxation_energy_eV": 0.86, "mean_phonon_energy_meV": 84, "huang_rhys_factor": 10.2, "classical_barrier_to_nonradiative_capture_eV": 1.93, "emission_peak_if_radiative_eV": 2.57, "emission_width_at_300_K_eV": 0.66}}}, "DD-RSH-CAM": {"method": {"name": "DD-RSH-CAM supercell at one k-point, with the atoms relaxed from where r²SCAN left them after a search in PBEsol, and corrected for its size, with r²SCAN's changes of energy in a larger supercell of 130 atoms", "program": "Our DFT code, after the semilocal runs in VASP 6.6.1, with our own scripts for the search, the relaxations and the size correction", "known_error": "As it's run here, 20 levels of single donors were 0.15 eV from measured ones on average, or 50% of their mean depth, and mostly too deep. The tests of the method as it's run here weren't blind: the calculation, and our rules for which values count, were refined after results on those cases had been seen, though nothing was fitted to them. With an earlier build of VASP, no larger supercell and the atoms held, a blind test missed our pass mark on 17 donors, whose depths were 0.19 eV from measured ones on average (79% of the mean depth)."}, "values": {"host_band_gap_eV": 5.19, "stable_charges": [1, 0], "further_charges_may_be_stable": true, "transition_levels": [{"charges": "+1/0", "above_valence_band_eV": 3.72, "below_conduction_band_eV": 1.47}], "capture_of_a_carrier": {"charge_before": 0, "captures": "hole", "zero_phonon_line_eV": 3.72, "relaxation_energy_eV": 1.1, "mean_phonon_energy_meV": 85, "huang_rhys_factor": 13.0, "classical_barrier_to_nonradiative_capture_eV": 1.55, "emission_peak_if_radiative_eV": 2.61, "emission_width_at_300_K_eV": 0.75}}}}, "agreement": "The functionals r²SCAN, HSE06 and DD-RSH-CAM agree that this defect can turn positive (a donor level), and that it is stable at a charge of +1 and 0. A level counts here however deep it is, and needn't dope the crystal. Further charges may be stable in each. The one level that can be compared is (+1/0): HSE06 and DD-RSH-CAM put it 82% and 72% of the way up their gaps, and differ by 10% of the gap. Levels that aren't settled in r²SCAN are left out of this comparison, and may differ more. These results aren't independent: the hybrids start from r²SCAN's structures and spins, or from each other's, and try no other charge, and r²SCAN takes HSE06's band edges.", "formation_energy_from_the_elements_in_mid_gap": {"about": "The guest comes from its element at 0 K, and any atom that it replaces returns to its own, so no compound limits their chemical potentials. The Fermi level is in the middle of HSE06's gap, and each method has its own lowest charge there. The elements have r²SCAN's structures and magnetic orders in each method, but for weak moments and moves worth under 0.05 eV, and any change that r²SCAN found in a larger supercell is added in each. Unless it's noted otherwise, the r²SCAN and rev-vdW-DF2 values are VASP's, shifted by our DFT code's difference from it on single points in r²SCAN. The HSE06 value comes from the same code and supercells as its levels, with no dispersion forces. The rev-vdW-DF2 value comes from single points in VASP on r²SCAN's structures and spins, at each charge within 0.5 eV of the lowest in r²SCAN. HSE06's and rev-vdW-DF2's formation energies haven't been checked against measurements.", "r²SCAN": {"program": "VASP, shifted towards our DFT code", "charge": 1, "energy_eV": 3.31}, "HSE06": {"program": "our DFT code", "charge": 1, "energy_eV": 2.8, "by_charge_with_fermi_level_at_valence_band_top_eV": {"+1": 0.72, "0": 4.15}}, "rev-vdW-DF2": {"program": "VASP, shifted towards our DFT code", "charge": 1, "energy_eV": 3.46}, "agreement": {"on_the_sign": "they agree", "spread_eV": 0.66, "spread_as_percent_of_the_mean_size": 21}}, "explaining_quantities": {"about": "These are for the first supercell, and the charges that came out stable, except those whose energy is only an estimate. Each functional relaxes from the last one's structure, and stops once it's predicted to gain under 8 meV more (16 in r²SCAN, after its first step), so distances may be a few hundredths of an Å off its own minimum, or still the last one's. One k-point can split bonds that should be equal, by as much as 6% for a soft centre in a narrow gap, and so a splitting of that size doesn't show a real distortion. A guest's move off its site may be false too. Orbitals are Kohn–Sham ones at the supercell's one k-point, which misses the band edges, and count from that functional's own valence-band top with no correction for the cell's charge, so they aren't transition levels. The nearest atoms needn't all be bonded.", "host_band_edges_on_r²SCAN's_structure_with_the_mean_potentials_aligned": {"r²SCAN": {"valence_band_top_eV": 0.0, "conduction_band_bottom_eV": 2.83}, "HSE06": {"valence_band_top_eV": -0.73, "conduction_band_bottom_eV": 3.23}}, "host_static_permittivity_in_r²SCAN_principal_values": [23.8, 46.5, 46.5], "r²SCAN": {"moments_and_shares": "within VASP's atomic spheres", "nearest_atoms_of_the_replaced_atom_Å": {"O": [2.79, 2.79, 2.8, 2.84, 2.84, 2.84, 2.84, 2.84, 2.85, 2.91, 2.91, 2.91]}, "by_charge": {"+1": {"nearest_atoms_Å": {"O": [1.39, 1.4, 1.4, 2.9, 3.02, 3.06, 3.33, 3.34], "Ti": [2.65, 2.68, 3.26], "Ba": [2.76]}, "guest_off_its_site_Å": 1.7, "largest_move_of_a_host_atom_Å": 0.8, "the_cell's_moment_μB": 0, "highest_filled_orbital": {"eV": -0.17, "percent_on_the_guest": 0}, "lowest_empty_orbital": {"eV": 2.77, "percent_on_the_guest": 0}}, "0": {"is_settled": false, "nearest_atoms_Å": {"O": [1.39, 1.39, 1.4, 2.91, 3.02, 3.06, 3.31, 3.31], "Ti": [2.64, 2.66, 3.28], "Ba": [2.75]}, "guest_off_its_site_Å": 1.72, "largest_move_of_a_host_atom_Å": 0.8, "percent_of_the_trapped_carrier_on_the_guest": 0}}}, "HSE06": {"moments_and_shares": "Hirshfeld's and Voronoi's, in our DFT code", "nearest_atoms_of_the_replaced_atom_Å": {"O": [2.77, 2.77, 2.77, 2.84, 2.84, 2.84, 2.84, 2.84, 2.85, 2.93, 2.93, 2.94]}, "by_charge": {"+1": {"nearest_atoms_Å": {"O": [1.38, 1.39, 1.4, 2.95, 3.04, 3.07, 3.29, 3.29], "Ti": [2.63, 2.65, 3.29], "Ba": [2.74]}, "guest_off_its_site_Å": 1.75, "largest_move_of_a_host_atom_Å": 0.78, "the_cell's_moment_μB": 0, "highest_filled_orbital": {"eV": -0.2, "percent_on_the_guest": 0}, "lowest_empty_orbital": {"eV": 4.14, "percent_on_the_guest": 0}}, "0": {"nearest_atoms_Å": {"O": [1.38, 1.38, 1.4, 2.96, 3.03, 3.08, 3.28, 3.28], "Ti": [2.62, 2.65, 3.31], "Ba": [2.75]}, "guest_off_its_site_Å": 1.74, "largest_move_of_a_host_atom_Å": 0.82, "the_cell's_moment_μB": 1, "moment_on_the_guest_μB": 0.0, "highest_filled_orbital": {"eV": 2.58, "percent_on_the_guest": 0}, "lowest_empty_orbital": {"eV": 4.32, "percent_on_the_guest": 0}}}}, "DD-RSH-CAM": {"moments_and_shares": "Hirshfeld's and Voronoi's, in our DFT code", "nearest_atoms_of_the_replaced_atom_Å": {"O": [2.77, 2.77, 2.77, 2.84, 2.84, 2.84, 2.84, 2.84, 2.85, 2.94, 2.94, 2.94]}, "by_charge": {"+1": {"nearest_atoms_Å": {"O": [1.37, 1.38, 1.39, 2.98, 3.03, 3.07, 3.27, 3.28], "Ti": [2.62, 2.63, 3.31], "Ba": [2.74]}, "guest_off_its_site_Å": 1.78, "largest_move_of_a_host_atom_Å": 0.8, "the_cell's_moment_μB": 0, "highest_filled_orbital": {"eV": -0.2, "percent_on_the_guest": 0}, "lowest_empty_orbital": {"eV": 5.18, "percent_on_the_guest": 0}}, "0": {"nearest_atoms_Å": {"O": [1.37, 1.37, 1.39, 3.01, 3.02, 3.07, 3.25, 3.26], "Ti": [2.6, 2.62, 3.36], "Ba": [2.74]}, "guest_off_its_site_Å": 1.77, "largest_move_of_a_host_atom_Å": 0.83, "the_cell's_moment_μB": 1, "moment_on_the_guest_μB": 0.0, "highest_filled_orbital": {"eV": 1.9, "percent_on_the_guest": 0}, "lowest_empty_orbital": {"eV": 5.37, "percent_on_the_guest": 0}}}}}, "structure": {"host": {"relaxed_in": "r²SCAN", "relaxed_by": "our DFT code", "cell": {"a": 5.68, "c": 6.994}, "sites": [["Ba", "3a", 0, 0, 0], ["Ti", "3a", 0, 0, 0.4865], ["O", "9b", 0.1634, 0.8366, 0.3496]], "starting_structure": "a measured one from the Crystallography Open Database"}, "defect_in_r²SCAN": {"supercell_vectors_Å": [[-5.68, 6.558, -4.663], [2.84, 8.198, 4.663], [5.68, 6.558, -4.663]], "the_16_nearest_atoms_from_the_guest_by_charge_Å": {"+1": [["O", 0.27, 0.77, -1.13], ["O", 0.3, -1.32, 0.34], ["O", -1.11, 0.47, 0.71], ["Ti", -1.43, 2.15, -0.59], ["Ti", -1.43, -1.27, 1.87], ["Ba", -1.44, -1.36, -1.92], ["O", 1.75, -1.34, -1.89], ["O", 0.11, 2.95, 0.63], ["O", 0.14, -0.4, 3.03], ["Ti", 1.6, -2.74, -0.74], ["O", -2.61, 1.2, -1.69], ["O", -2.6, -2.0, 0.62], ["Ti", 1.61, 0.32, -3.01], ["O", 3.04, -2.07, 0.62], ["O", 3.06, 1.26, -1.73], ["Ba", -1.3, 2.06, 2.94]], "0, not settled": [["O", 0.28, 0.76, -1.13], ["O", 0.3, -1.32, 0.34], ["O", -1.1, 0.49, 0.71], ["Ti", -1.41, 2.15, -0.59], ["Ti", -1.41, -1.26, 1.87], ["Ba", -1.42, -1.36, -1.93], ["O", 1.76, -1.34, -1.88], ["O", 0.13, 2.96, 0.61], ["O", 0.15, -0.4, 3.03], ["Ti", 1.64, -2.75, -0.73], ["O", -2.57, -1.99, 0.6], ["O", -2.58, 1.21, -1.69], ["Ti", 1.64, 0.33, -3.0], ["O", 3.07, 1.26, -1.75], ["O", 3.06, -2.09, 0.6], ["Ba", -1.29, 2.07, 2.94]]}}}, "notes": {"on all the methods": ["Charges from +1 to −1 were calculated, in a supercell of 60 atoms whose images lie 9.8 Å apart. There, at one mean-value k-point, away from Γ, VASP relaxed 27 defect structures with PBEsol, and then, with r²SCAN, the best at each charge that the defect held. A relaxation stops, often at its first step in the second functional, once it is predicted to gain under 4 meV more in the first or 8 meV in the second (16 after its first step), and that gain is counted. One that runs out of steps may have up to 50 meV left. The size correction (after Kumagai and Oba) uses a static permittivity of 24 to 47 by axis. Of the structures in PBEsol, 12 began from random distortions, at a charge of +1. Where PBEsol left other forms near the best there, the lowest few were relaxed in r²SCAN too. That stage, with its finds carried to nearby charges, lowered the first supercell's own state by 0.08 eV at +1.", "At a charge of −1 the extra electrons spread widely from each of the search's usual starting structures that settled in PBEsol, whose conduction band lies too low. So four distorted starting structures were relaxed again at a k-point where that band lies 0.09 eV higher. None gave a settled structure with those electrons localised in the gap. A DX centre isn't ruled out.", "Only the nearest neighbours are listed, so longer bonds may be left out.", "Every value leaves out spin–orbit coupling, which in r²SCAN hardly changes the host's gap.", "The host was relaxed with its symmetry kept. On a coarser k-mesh that both codes took, VASP's gap with the supercell's PAW files differs from our DFT code's in HSE06 by −0.079 eV (−2.0%), and in DD-RSH-CAM by −0.089 eV (−1.8%). The conduction-band bottom is set by our DFT code's gap, so depths below it from VASP's cells would change by as much against VASP's own.", "DD-RSH-CAM's share of exact exchange comes from the electronic permittivity in r²SCAN, and wasn't made self-consistent. Fitted to the screening in the random-phase approximation on r²SCAN's bands, its inverse range is 1.46 Å⁻¹.", "The search can still miss a lower structure. In 91 settled defects of a random sample, twelve further random starting structures at each charge that they held lowered the least energy at some Fermi level by over 0.1 eV in 11, in r²SCAN's first supercell. The median of those falls was 0.4 eV (17% of the gap), and the largest 1.9 eV. Counting unstable charges too, 27 of 424 states fell by over 0.1 eV. This record's values include no such further random structures.", "At a charge of +1, the stage with random starts replaced the search's earlier state, for a gain of under 0.5 eV. That earlier state didn't go on to any larger supercell or hybrid, where it could be the lower. ", "To scale any error here, 0.1 eV is 2.5% of this crystal's gap in HSE06. The tests and other runs of ours that the methods' notes cite mostly used earlier builds of the programs."], "on r²SCAN": ["Aligned by the mean electrostatic potential, HSE06's valence-band top lies 0.73 eV below r²SCAN's, and its conduction-band bottom 0.41 eV above r²SCAN's, whose gap is 2.83 eV with the supercell's settings. Unless it is said below, a deep level stays put while those edges move, so its depth changes by that edge's shift.", "With r²SCAN, VASP also relaxed the states that are stable or nearly so in a larger supercell, of 130 atoms whose images lie 12.7 Å apart, and corrected them likewise. That changed their energies by +0.12 eV at +1. One more state was run in that cell, but at a charge of 0, a carrier that was held in the first cell didn't stay localised there by our test, which can be too strict, so its energy is less sure. In the larger cell the trapped electron spread out. So it isn't settled that the electron traps itself, and its trapped structure may come from the first cell's small size. The results include those changes, while the structures and the relaxation that follows a capture are the first cell's. Any other charge takes the change of the nearest one that was repeated. Counting from the valence-band top, the first cell alone gave (+1/0) at 3.53 eV. Not all of that is settled. A still larger cell might move the formation energy by up to as much again, either way.", "It isn't known whether the defect can turn negative.", "At a charge of +1, it has 6 O at 1.39 to 3.06 Å, where Ba had 12 O at 2.78 to 2.93 Å (of which 6 O are now 3.73 to 4.50 Å away), and lies 1.7 Å off the site, and 2 O atoms have moved 0.8 Å towards the defect's site. At a charge of 0 the defect has the localised electron. 64% of its orbital is on one Ti, with 15% in all on two more Ti nearby. The first Ti's 6 bonds to O, of 1.83 to 2.19 Å, change by between −0.04 and +0.18 Å.", "The following capture's numbers are only for information, and aren't settled, since the energy of one of its two charges isn't. At a charge of 0 the defect can capture a hole from the valence-band top, which frees 3.53 eV. The atoms then move, by 1.3 amu^½ Å in mass-weighted distance, and give 0.55 eV to phonons, so the emission peaks at 2.98 eV. Of that relaxation, 0.26 eV is the correction for the cell's size, mostly for the ions' polarisation beyond it. The motion and its forces are only those within the cell. By the forces that set off that motion, the phonons' mean energy is 83 meV, and so the Huang–Rhys factor is 6.7. That makes the band 0.50 eV wide at half its height in the cold, and 0.53 eV at 300 K. The two states' parabolas cross 4.0 eV up, which is the classical barrier to capture without light. Any error in HSE06's gap passes into these energies.", "At a charge of 0 the electron was trapped only in the first supercell, so it may be shallow, and that charge's energy and levels aren't settled.", "These numbers aren't settled, and are only for information. With the Fermi level at the valence-band top, the formation energy came out at 2.69 eV at a charge of 0. A localised carrier's energy is from an orbital of the distorted cell without it, and moves with its band edge from r²SCAN to HSE06. Counted from the valence-band top, the runs put the level (+1/0) at 3.53 eV.", "O₂ is taken as no richer than at 1000 K and 1 bar, and all else is at 0 K. With the Fermi level less than 0.85 eV above the valence-band top its energy is below zero, so it would form until it had pushed the Fermi level back.", "In such a compound of Ti, HSE06's gap may be too wide as well as too narrow, and the levels' depths err with it. The edges' error also passes into the formation energies of charged states, and of those with a shallow or localised carrier.", "The chemical potentials rest on energies at 0 K in r²SCAN, by our DFT code, of the elements, the host and any competing phases, each relaxed within its symmetry and searched for lower magnetic states in small cells. Those phases were picked from lists of known and predicted crystals by earlier calculations and learned potentials' estimates, so one may have been missed. Unmeasured cells that seem to be only the host with a little of the guest weren't counted."], "on HSE06": ["Our DFT code then relaxed the perfect cell and two of the defect's structures in HSE06, on the same lattice. The perfect cell's atoms moved by up to 0.04 Å, which gained 0.23 eV, and the defect's structures were given the same moves beforehand. The valence-band top and the gap of 4.16 eV are HSE06's by our DFT code for the crystal's own cell, whose atoms were relaxed likewise, but on a k-mesh and with its symmetry kept. That widened the gap by 0.20 eV.", "At each structure's end our DFT code searched for a lower electronic state, with the net spin free. The atoms were held in that search, so it can miss a state that is lower only once they have moved. For the states that count it found none more than 0.03 eV lower.", "With r²SCAN, VASP also relaxed the states that are stable or nearly so in a larger supercell, of 130 atoms whose images lie 12.7 Å apart, and corrected them likewise. That changed their energies by +0.12 eV at +1. One more state was run in that cell, but at a charge of 0, a carrier that was held in the first cell didn't stay localised there by our test, which can be too strict, so its energy is less sure. HSE06 wasn't run in that cell, and its energies at those charges are given the same changes. Any other charge takes the change of the nearest one that was repeated.", "As the Fermi level rises through the gap, the defect's charge goes from +1 to 0. (+1/0) lies 3.43 eV above the valence-band top and 0.73 eV below the conduction-band bottom. No negative state was found to be stable in the gap (but no starting structure put a second electron into the first one's distortion).", "Counting from the valence-band top, the study from r²SCAN's energies, in HSE06's gap of 3.96 eV on r²SCAN's structure, has (+1/0) at 3.53 eV. That study's energy at a charge of 0 isn't plain r²SCAN's, whose self-interaction tends to spread a carrier. The trapped electron's energy is taken from its orbital, as calculated in the same structure without that carrier. Not all of that study's levels are settled.", "At a charge of +1, it has 6 O at 1.38 to 3.07 Å, where Ba had 12 O at 2.75 to 2.95 Å (of which 6 O are now 3.77 to 4.56 Å away), and lies 1.8 Å off the site, and 2 O atoms have moved 0.8 Å towards the defect's site. At a charge of 0, with one unpaired electron and 79% of the atoms' spin on one Ti, it has 5 O at 1.38 to 3.08 Å, where Ba had 12 O at 2.75 to 2.95 Å (of which 7 O are now 2.96 to 4.56 Å away), and lies 1.7 Å off the site, and 2 O atoms have moved 0.7 to 0.8 Å towards the defect's site.", "The defect's own relaxation in HSE06 gained 0.16 eV at +1 and 0.30 eV at 0. With self-interaction taken out, the study in r²SCAN traps an electron 0.43 eV from the conduction-band bottom, at a charge of 0. Methods can differ by half an eV or more on such a carrier, even on one structure.", "At a charge of 0 the defect can capture a hole from the valence-band top, which frees 3.43 eV. The atoms then move, by 2.3 amu^½ Å in mass-weighted distance, and give 0.86 eV to phonons, so the emission peaks at 2.57 eV. Of that relaxation, 0.22 eV is the correction for the cell's size, mostly for the ions' polarisation beyond it. The motion and its forces are only those within the cell. By the forces that set off that motion, the phonons' mean energy is 84 meV, and so the Huang–Rhys factor is 10. That makes the band 0.63 eV wide at half its height in the cold, and 0.66 eV at 300 K. The two states' parabolas cross 1.9 eV up, which is the classical barrier to capture without light. Any error in HSE06's gap passes into these energies. Stiff modes rule the phonons' mean energy, so the Huang–Rhys factor is a lower bound. This hybrid's light, as it's calculated here, wasn't checked against measurement. In r²SCAN a carrier at a charge of 0 didn't stay localised in the larger supercell. The hybrid wasn't run there, so the first cell's small size may be what holds its own, and this capture's numbers are less sure.", "In such a compound of Ti, HSE06's gap may be too wide as well as too narrow, and the levels' depths err with it."], "on DD-RSH-CAM": ["Our DFT code then relaxed the perfect cell and two of the defect's structures in DD-RSH-CAM, on the same lattice. The perfect cell's atoms moved by up to 0.04 Å, which gained 0.33 eV, and the defect's structures were given the same moves beforehand. The valence-band top and the gap of 5.19 eV are DD-RSH-CAM's by our DFT code for the crystal's own cell, whose atoms were relaxed likewise, but on a k-mesh and with its symmetry kept. That widened the gap by 0.26 eV. DD-RSH-CAM's share of exact exchange falls from 100% at short range to 19% at long range, which is the inverse of the crystal's electronic permittivity, and is half way between at 0.3 Å. Where a band edge is made of d levels whose shell isn't full, DD-RSH-CAM's gap can be far too wide: by 1 to 3 eV in the monoxides from MnO to NiO (Liu et al., 2020, J. Phys.: Condens. Matter 32, 015502). In our tests it is 0.7 eV too wide in TiO₂, whose shell is empty, and in LiCoO₂, whose cobalt has no moment, it is 6.5 eV where HSE06 gives 4.2.", "At each structure's end our DFT code searched for a lower electronic state, with the net spin free. The atoms were held in that search, so it can miss a state that is lower only once they have moved. For the states that count it found none more than 0.03 eV lower.", "With r²SCAN, VASP also relaxed the states that are stable or nearly so in a larger supercell, of 130 atoms whose images lie 12.7 Å apart, and corrected them likewise. That changed their energies by +0.12 eV at +1. One more state was run in that cell, but at a charge of 0, a carrier that was held in the first cell didn't stay localised there by our test, which can be too strict, so its energy is less sure. DD-RSH-CAM wasn't run in that cell, and its energies at those charges are given the same changes. Any other charge takes the change of the nearest one that was repeated.", "As the Fermi level rises through the gap, the defect's charge goes from +1 to 0. (+1/0) lies 3.72 eV above the valence-band top and 1.47 eV below the conduction-band bottom. No negative state was found to be stable in the gap (but no starting structure put a second electron into the first one's distortion).", "Counting from the valence-band top, the study from r²SCAN's energies, in HSE06's gap of 4.0 eV, has (+1/0) at 3.53 eV. That puts (+1/0) 0.43 eV below HSE06's conduction-band bottom. That study's energy at a charge of 0 isn't plain r²SCAN's, whose self-interaction tends to spread a carrier. The trapped electron's energy is taken from its orbital, as calculated in the same structure without that carrier. Not all of that study's levels are settled.", "At a charge of +1, it has 5 O at 1.37 to 3.07 Å, where Ba had 12 O at 2.75 to 2.96 Å (of which 7 O are now 2.98 to 4.58 Å away), and lies 1.8 Å off the site, and 2 O atoms have moved 0.8 Å towards the defect's site. At a charge of 0, with one unpaired electron and 84% of the atoms' spin on one Ti, it has 5 O at 1.37 to 3.07 Å, where Ba had 12 O at 2.75 to 2.96 Å (of which 7 O are now 3.01 to 4.60 Å away), and lies 1.8 Å off the site, and 2 O atoms have moved 0.8 Å towards the defect's site.", "The defect's own relaxation in DD-RSH-CAM gained 0.26 eV at +1 and 0.54 eV at 0. With self-interaction taken out, the study in r²SCAN traps an electron 0.43 eV from the conduction-band bottom, at a charge of 0. Methods can differ by half an eV or more on such a carrier, even on one structure.", "At a charge of 0 the defect can capture a hole from the valence-band top, which frees 3.72 eV. The atoms then move, by 2.8 amu^½ Å in mass-weighted distance, and give 1.10 eV to phonons, so the emission peaks at 2.61 eV. Of that relaxation, 0.23 eV is the correction for the cell's size, mostly for the ions' polarisation beyond it. The motion and its forces are only those within the cell. By the forces that set off that motion, the phonons' mean energy is 85 meV, and so the Huang–Rhys factor is 13. That makes the band 0.72 eV wide at half its height in the cold, and 0.75 eV at 300 K. The two states' parabolas cross 1.5 eV up, which is the classical barrier to capture without light. Any error in DD-RSH-CAM's gap passes into these energies. Stiff modes rule the phonons' mean energy, so the Huang–Rhys factor is a lower bound. This hybrid's light, as it's calculated here, wasn't checked against measurement. In r²SCAN a carrier at a charge of 0 didn't stay localised in the larger supercell. The hybrid wasn't run there, so the first cell's small size may be what holds its own, and this capture's numbers are less sure."]}, "run_times": ["HSE06 single point, with a search for lower states, in our DFT code, 2 runs (60 atoms): 143 to 258 s each on 8 vCPUs (AMD EPYC, Intel Xeon).", "HSE06 relaxation, with a search for lower states, in our DFT code, 3 runs (60 atoms): 246 to 2,515 s each on 8 vCPUs (AMD EPYC, Intel Xeon).", "HSE06 band edges of the host in our DFT code (5 atoms): 7 s on 16 vCPUs (AMD EPYC).", "HSE06 relaxation of the host's own cell in our DFT code (5 atoms): 13 s on 8 vCPUs (AMD EPYC).", "HSE06 band edges of the host in our DFT code (5 atoms): 16 s on 8 vCPUs (Intel Xeon).", "DD-RSH-CAM single point, with a search for lower states, in our DFT code, 2 runs (60 atoms): 278 to 510 s each on 8 vCPUs (AMD EPYC, Intel Xeon).", "DD-RSH-CAM relaxation, with a search for lower states, in our DFT code, 3 runs (60 atoms): 950 to 2,553 s each on 8 vCPUs (AMD EPYC, Intel Xeon).", "DD-RSH-CAM band edges of the host in our DFT code (5 atoms): 13 s on 16 vCPUs (AMD EPYC).", "DD-RSH-CAM relaxation of the host's own cell in our DFT code (5 atoms): 23 s on 8 vCPUs (AMD EPYC).", "DD-RSH-CAM band edges of the host in our DFT code (5 atoms): 83 s on 8 vCPUs (Intel Xeon).", "HSE06 single point of a reference in our DFT code, 2 runs (1 to 12 atoms): 19 to 20 s each on 8 vCPUs (AMD EPYC).", "r²SCAN single point, with a search for lower states, in our DFT code, 3 runs (60 atoms): 67 to 83 s each on 8 vCPUs (Intel Xeon).", "r²SCAN single point of a reference in our DFT code, 2 runs (1 to 12 atoms): 2 to 4 s each on 8 vCPUs (AMD EPYC)."]}